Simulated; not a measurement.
{"formula": "Y5ZrRh6", "space_group": "Immm", "property": "orbital make-up of the electronic states", "method": {"name": "r²SCAN, with Löwdin's projections of the states", "program": "our DFT code", "known_error": "In our tests on 61 crystals, our DFT code and VASP agreed within 0.05 eV on a centre and 1 point on a share nine times in ten, but another choice of orbitals often changes a share by 10 to 60% of itself, and typically moves a centre by 0.1 eV, or by 0.3 for an early metal's d and 0.7 for a metal's p."}, "notes": ["Our DFT code projects the states on free atoms' orbitals, made orthogonal by Löwdin's method, and our own script averages over energy, so counts and shares are approximate.", "A shell's centre is the mean energy of the middle 80% of its filled states, over all its element's atoms, and its marks are the means around their 10% and 90% points. Its count includes its share of the bonds, so a formally empty shell has one too.", "Energies are from the Fermi level, and states are counted down to −12 eV, or −17 for Y 4d and Zr 4d. A shell may have gaps between its marks, so its centre is a mean and needn't be a level. Weight in a distant band can pull a mark far out, and the centre too.", "Densities of states are of both spins, and are converged to about 5%, except beside narrow peaks and in dips. Those at the Fermi level are averaged over about 0.1 eV, so beside a steep edge they take in its tail.", "The rest of the states lies in shells that aren't named, such as most elements' outer s, or in no orbital, as between the atoms. Most metals' empty p shells aren't projected on, so their neighbours' counts and shares take in part of that weight.", "The d shell of Y is wide enough to take in part of the neighbours' states, so its weight in the filled states and at the Fermi level can be too high."], "structure": {"cell": {"a": 4.794, "b": 6.81, "c": 14.388}, "sites": [["Y", "2a", 0, 0, 0], ["Y", "4i", 0, 0, 0.332], ["Y", "4j", 0.5, 0, 0.1659], ["Zr", "2d", 0.5, 0, 0.5], ["Rh", "4h", 0, 0.2329, 0.5], ["Rh", "8l", 0, 0.2592, 0.1596]], "relaxed_in": "r²SCAN", "starting_structure": "a calculated one from the Alexandria database"}, "values": {"filled_shells": {"Y 4d": {"electrons_per_atom": 2.0, "centre_eV": -2.66, "lower_mark_eV": -4.0, "upper_mark_eV": -0.8}, "Zr 4d": {"electrons_per_atom": 2.8, "centre_eV": -2.88, "lower_mark_eV": -4.1, "upper_mark_eV": -0.8}, "Rh 4d": {"electrons_per_atom": 8.4, "centre_eV": -2.64, "lower_mark_eV": -3.7, "upper_mark_eV": -1.5}}, "states_at_the_fermi_level_per_eV_per_atom": 0.53, "mean_states_per_eV_per_atom_in_ranges_from_the_fermi_level": {"−1.5 to 0 eV": 0.46, "−0.3 to 0 eV": 0.44, "0 to 0.3 eV": 0.59, "0 to 1.5 eV": 0.76}, "shares_at_the_fermi_level_percent": {"Rh 4d": 49, "Y 4d": 27, "Zr 4d": 8, "the rest": 17}, "states_at_the_fermi_level_per_eV_per_atom_of_its_element": {"Y 4d": 0.34, "Zr 4d": 0.51, "Rh 4d": 0.52}}, "ground_state": {"method": "r²SCAN", "program": "our DFT code", "energy_above_hull_meV_per_atom": 9, "magnetic_order": "none"}, "notes_on_the_results": {"notes": ["Within 1.5 eV of the Fermi level the density of states, per eV and atom and averaged over about 0.1 eV, is highest (1.00) at +1.35 eV. Within 1.5 eV of the Fermi level it is lowest (0.34) at −0.45 eV."]}, "run_times": {"this_property": ["Our DFT code, r²SCAN single point with density of states (12 atoms, 8×8×8 k-mesh, 15×15×15 k-mesh for the density of states): 74 s on 16 vCPUs (AMD EPYC)."]}}